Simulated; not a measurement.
{"formula": "CsNa2GaF6", "space_group": "R3", "property": "spin–orbit splittings at the band edges", "method": {"name": "r²SCAN with spin–orbit coupling", "program": "dft", "known_error": "In our tests on 11 semiconductors with no atom heavier than tellurium, r²SCAN's split-off energies were typically 5% under the measured ones (in Carrier and Wei, arXiv:cond-mat/0403409), while its gaps are usually too narrow, and its spin splittings have had only one test against measurement (Sakano et al., arXiv:1205.3005)."}, "notes": ["The bands, and so the gap, were made self-consistent with spin–orbit coupling, with no atom moved.", "Coordinates of k are in the reciprocal axes of the conventional cell.", "The remaining notes are on the crystal's structure and ground state.", "The gap of a halide in r²SCAN is typically 25 to 35% too narrow, by our tests."], "values": {"r²SCAN_gap_without_the_coupling_eV": 6.72, "r²SCAN_gap_with_the_coupling_eV": 6.67, "valence_top_at": "near k = (0, 0, 1.25)", "conduction_bottom_at": "Γ", "valence_spin_splitting_meV": 55, "valence_spin_splitting_coefficient_α_eV_Å": 0.29, "conduction_spin_splitting_meV": 0, "conduction_spin_splitting_coefficient_α_eV_Å": "under 0.05"}, "structure": {"cell": {"a": 5.835, "c": 15.842}, "sites": [["Cs", "3a", 0, 0, 0], ["Na", "3a", 0, 0, 0.2147], ["Na", "3a", 0, 0, 0.7359], ["Ga", "3a", 0, 0, 0.5386], ["F", "9b", 0.0473, 0.2969, 0.4757], ["F", "9b", 0.1469, 0.7704, 0.2822]], "relaxed_in": "r²SCAN", "starting_structure": "a calculated one from the Alexandria database"}, "ground_state": {"method": "r²SCAN", "program": "dft", "energy_above_hull_meV_per_atom": 75, "magnetic_order": "none"}, "notes_on_the_results": {"notes": ["Without the coupling, neither edge is a threefold level that lies clear of the other bands, so no split-off energy is given.", "Spins at the valence edge: the band's two branches lie 55 meV apart. The edge lies 0.099 Å⁻¹ from the zone-boundary point k = (0, 0, 1.5), where time reversal makes them meet, and 18 meV higher than the band there. Near that point they part by 2αk, with a linear coefficient α of 0.29 eV Å along [0 0 1] and next to nothing across it. The spins keep mostly to one axis, along [0 0 1]. Their component along it makes up 100% of their squared length, with each direction of k weighted by its splitting squared. Rashba's pattern makes up 0% of the spins' squared length, with the same weights.", "Spins at the conduction edge: the band's two branches lie within 1 meV of each other. Near Γ they have no splitting that is linear in k, or one with a coefficient under 0.05 eV Å. The fit gives about 0.022, which is too small to be resolved here."]}, "run_times": {"this_property": ["r²SCAN+SOC single point with band energies (10 atoms, 4×4×4 k-mesh, with a search for the band edges over many further k-points): 24 s on 16 vCPUs (Intel Xeon)."]}}